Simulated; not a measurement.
{"formula": "LiLaPt2Ge2", "space_group": "P-3m1", "property": "band gap", "method": {"name": "HSE06, without phonons or spin–orbit coupling", "program": "dft", "known_error": "In our tests HSE06 closed several narrow gaps, of up to 0.3 eV, and an optical one of 0.75 eV. A zero can also be false where the real crystal has a lower symmetry."}, "values": {"band_gap_eV": 0.0, "band_gap_with_spin_orbit_eV": null}, "structure": {"cell": {"a": 4.297, "c": 6.971}, "sites": [["Li", "1a", 0, 0, 0], ["La", "1b", 0, 0, 0.5], ["Pt", "2d", "1/3", "2/3", 0.1431], ["Ge", "2d", "1/3", "2/3", 0.7811]], "relaxed_in": "r²SCAN", "starting_structure": "a calculated one from the Alexandria database"}, "ground_state": {"method": "r²SCAN", "program": "dft", "energy_above_hull_meV_per_atom": 5, "band_gap_eV": 0.0, "band_gap_with_spin_orbit_eV": 0.0, "magnetic_order": "none"}, "notes_on_the_results": {"notes": ["HSE06 with spin–orbit coupling wasn't run, since so plain a metal would have no gap with it either."]}, "run_times": {"this_property": ["HSE06 single point with band energies (6 atoms, 196 k-points, bands at 10 k-points): 35 s on 16 vCPUs (Intel Xeon)."]}}